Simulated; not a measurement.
{"formula": "Ca2Bi10O17", "space_group": "P1", "property": "infrared spectrum", "method": {"name": "r²SCAN+rVV10, from the harmonic vibrations at Γ and the Born charges, with the response to a field in r²SCAN", "program": "dft", "known_error": "In our tests of r²SCAN on 200 measured infrared and Raman lines of 41 crystals, half of the frequencies were within 1.6% and nine in ten within 7%, soft ones worst, but no intensity was compared with a measurement."}, "notes": ["By symmetry, the optical modes are 84A, seen in both Raman and infrared spectra.", "Only a few kinds of bond are examined in naming a mode's motion, so it may also stretch others.", "The lines are at their harmonic, transverse frequencies. Stability away from Γ wasn't calculated. Intensities are areas, averaged over directions and for a mole of the formula as it's written. A relative one has the largest as 100. Only the main shares of the kinetic energy are given.", "r²SCAN can greatly overstate the polar distortion of a salt of Pb or Bi, and the frequencies and the static permittivity may then be well off.", "The values leave out spin–orbit coupling.", "The remaining notes are on the crystal's structure and ground state.", "Without spin–orbit coupling, a wide gap in r²SCAN+rVV10 of an oxide of Bi is typically within about 10% of the measured edge of absorption.", "With spin–orbit coupling a gap in r²SCAN+rVV10 is usually too narrow, so it needn't be nearer the real one than the gap without."], "caution": "The crystal's structure or ground state is in some doubt; see the notes after the results.", "structure": {"cell": {"a": 7.365, "b": 7.161, "c": 9.818, "alpha": 94.36, "beta": 103.15, "gamma": 104.34}, "sites": [["Ca", "1a", 0, 0, 0], ["Ca", "1a", 0.6227, 0.5106, 0.9799], ["Bi", "1a", 0.2355, 0.1349, 0.6963], ["Bi", "1a", 0.2123, 0.6278, 0.6357], ["Bi", "1a", 0.3117, 0.895, 0.3042], ["Bi", "1a", 0.4164, 0.4034, 0.3036], ["Bi", "1a", 0.5182, 1.0058, 1.0177], ["Bi", "1a", 0.6837, 0.1564, 0.6322], ["Bi", "1a", 0.7681, 0.6712, 0.6896], ["Bi", "1a", 0.8203, 0.8345, 0.3311], ["Bi", "1a", 0.9201, 0.3176, 0.2816], ["Bi", "1a", 1.1359, 0.518, 0.9833], ["O", "1a", 0.0316, 0.8154, 0.6373], ["O", "1a", 0.1451, 0.1606, 0.2268], ["O", "1a", 0.1579, 0.5546, 0.2726], ["O", "1a", 0.2424, 0.8179, 0.0822], ["O", "1a", 0.409, 0.4861, 0.1106], ["O", "1a", 0.2692, 0.1425, 0.9085], ["O", "1a", 0.3324, 0.6226, 0.8504], ["O", "1a", 0.3972, 0.9358, 0.6552], ["O", "1a", 0.5492, 0.3247, 0.7452], ["O", "1a", 0.5547, 0.7815, 0.3839], ["O", "1a", 0.5287, 0.1204, 0.2334], ["O", "1a", 0.7673, 0.5376, 0.3114], ["O", "1a", 0.7396, 0.8422, 0.1142], ["O", "1a", 0.7878, 0.2764, 0.0649], ["O", "1a", 0.8258, 0.0154, 0.7759], ["O", "1a", 0.8816, 0.6788, 0.9007], ["O", "1a", 0.9264, 0.4404, 0.6709]], "relaxed_in": "r²SCAN+rVV10", "starting_structure": "a calculated one from the Alexandria database"}, "values": {"infrared_active_lines": 84, "strongest_line_cm-1": 262, "its_intensity_km_per_mol": 2373, "total_intensity_km_per_mol": 27497, "highest_polar_longitudinal_frequency_cm-1": 682, "lines": [{"frequency_cm-1": 28, "symmetry": "A", "relative_intensity": 1, "raman_active": true, "kinetic_energy": "Bi 79%, O 18%"}, {"frequency_cm-1": 36, "symmetry": "A", "relative_intensity": 9, "raman_active": true, "kinetic_energy": "Bi 90%"}, {"frequency_cm-1": 40, "symmetry": "A", "relative_intensity": 0, "raman_active": true, "kinetic_energy": "Bi 94%"}, {"frequency_cm-1": 46, "symmetry": "A", "relative_intensity": 1, "raman_active": true, "kinetic_energy": "Bi 89%"}, {"frequency_cm-1": 50, "symmetry": "A", "relative_intensity": 0, "raman_active": true, "kinetic_energy": "Bi 81%, O 17%"}, {"frequency_cm-1": 53, "symmetry": "A", "relative_intensity": 1, "raman_active": true, "kinetic_energy": "Bi 86%"}, {"frequency_cm-1": 58, "symmetry": "A", "relative_intensity": 5, "raman_active": true, "kinetic_energy": "Bi 86%"}, {"frequency_cm-1": 64, "symmetry": "A", "relative_intensity": 1, "raman_active": true, "kinetic_energy": "Bi 85%"}, {"frequency_cm-1": 65, "symmetry": "A", "relative_intensity": 1, "raman_active": true, "kinetic_energy": "Bi 83%"}, {"frequency_cm-1": 68, "symmetry": "A", "relative_intensity": 1, "raman_active": true, "kinetic_energy": "Bi 91%"}, {"frequency_cm-1": 73, "symmetry": "A", "relative_intensity": 0, "raman_active": true, "kinetic_energy": "Bi 88%"}, {"frequency_cm-1": 75, "symmetry": "A", "relative_intensity": 1, "raman_active": true, "kinetic_energy": "Bi 83%"}, {"frequency_cm-1": 76, "symmetry": "A", "relative_intensity": 5, "raman_active": true, "kinetic_energy": "Bi 82%, O 16%"}, {"frequency_cm-1": 85, "symmetry": "A", "relative_intensity": 3, "raman_active": true, "kinetic_energy": "Bi 84%"}, {"frequency_cm-1": 87, "symmetry": "A", "relative_intensity": 5, "raman_active": true, "kinetic_energy": "Bi 80%"}, {"frequency_cm-1": 89, "symmetry": "A", "relative_intensity": 0, "raman_active": true, "kinetic_energy": "Bi 82%"}, {"frequency_cm-1": 93, "symmetry": "A", "relative_intensity": 14, "raman_active": true, "kinetic_energy": "Bi 66%, O 22%"}, {"frequency_cm-1": 95, "symmetry": "A", "relative_intensity": 2, "raman_active": true, "kinetic_energy": "Bi 75%, O 20%"}, {"frequency_cm-1": 100, "symmetry": "A", "relative_intensity": 1, "raman_active": true, "kinetic_energy": "Bi 86%"}, {"frequency_cm-1": 107, "symmetry": "A", "relative_intensity": 8, "raman_active": true, "kinetic_energy": "Bi 72%, O 25%"}, {"frequency_cm-1": 109, "symmetry": "A", "relative_intensity": 6, "raman_active": true, "kinetic_energy": "Bi 76%, O 22%"}, {"frequency_cm-1": 111, "symmetry": "A", "relative_intensity": 11, "raman_active": true, "kinetic_energy": "Bi 74%, O 25%"}, {"frequency_cm-1": 122, "symmetry": "A", "relative_intensity": 19, "raman_active": true, "kinetic_energy": "Bi 68%, O 30%"}, {"frequency_cm-1": 122, "symmetry": "A", "relative_intensity": 2, "raman_active": true, "kinetic_energy": "Bi 84%"}, {"frequency_cm-1": 127, "symmetry": "A", "relative_intensity": 16, "raman_active": true, "kinetic_energy": "Bi 49%, O 48%"}, {"frequency_cm-1": 133, "symmetry": "A", "relative_intensity": 11, "raman_active": true, "kinetic_energy": "Bi 60%, O 36%"}, {"frequency_cm-1": 140, "symmetry": "A", "relative_intensity": 3, "raman_active": true, "kinetic_energy": "Bi 70%, O 25%"}, {"frequency_cm-1": 144, "symmetry": "A", "relative_intensity": 14, "raman_active": true, "kinetic_energy": "Bi 69%, O 25%"}, {"frequency_cm-1": 146, "symmetry": "A", "relative_intensity": 2, "raman_active": true, "kinetic_energy": "O 61%, Bi 33%"}, {"frequency_cm-1": 146, "symmetry": "A", "relative_intensity": 3, "raman_active": true, "kinetic_energy": "Bi 66%, O 31%"}, {"frequency_cm-1": 156, "symmetry": "A", "relative_intensity": 9, "raman_active": true, "kinetic_energy": "Bi 61%, O 36%"}, {"frequency_cm-1": 164, "symmetry": "A", "relative_intensity": 2, "raman_active": true, "kinetic_energy": "Bi 38%, Ca 35%, O 26%"}, {"frequency_cm-1": 172, "symmetry": "A", "relative_intensity": 10, "raman_active": true, "kinetic_energy": "O 65%, Ca 20%, Bi 15%"}, {"frequency_cm-1": 178, "symmetry": "A", "relative_intensity": 9, "raman_active": true, "kinetic_energy": "O 74%"}, {"frequency_cm-1": 189, "symmetry": "A", "relative_intensity": 1, "raman_active": true, "kinetic_energy": "Ca 53%, O 32%"}, {"frequency_cm-1": 192, "symmetry": "A", "relative_intensity": 31, "raman_active": true, "kinetic_energy": "O 66%, Ca 18%, Bi 16%"}, {"frequency_cm-1": 196, "symmetry": "A", "relative_intensity": 72, "raman_active": true, "kinetic_energy": "O 74%, Bi 18%"}, {"frequency_cm-1": 201, "symmetry": "A", "relative_intensity": 44, "raman_active": true, "kinetic_energy": "O 74%, Bi 21%"}, {"frequency_cm-1": 206, "symmetry": "A", "relative_intensity": 0, "raman_active": true, "kinetic_energy": "O 56%, Ca 29%, Bi 15%"}, {"frequency_cm-1": 214, "symmetry": "A", "relative_intensity": 7, "raman_active": true, "kinetic_energy": "O 45%, Ca 37%, Bi 18%"}, {"frequency_cm-1": 217, "symmetry": "A", "relative_intensity": 39, "raman_active": true, "kinetic_energy": "O 76%"}, {"frequency_cm-1": 224, "symmetry": "A", "relative_intensity": 39, "raman_active": true, "kinetic_energy": "O 71%, Ca 20%"}, {"frequency_cm-1": 234, "symmetry": "A", "relative_intensity": 11, "raman_active": true, "kinetic_energy": "O 81%"}, {"frequency_cm-1": 234, "symmetry": "A", "relative_intensity": 26, "raman_active": true, "kinetic_energy": "O 62%, Ca 22%, Bi 17%"}, {"frequency_cm-1": 246, "symmetry": "A", "relative_intensity": 2, "raman_active": true, "kinetic_energy": "O 87%", "motion": "stretches Bi–O"}, {"frequency_cm-1": 253, "symmetry": "A", "relative_intensity": 30, "raman_active": true, "kinetic_energy": "O 75%, Ca 17%"}, {"frequency_cm-1": 262, "symmetry": "A", "relative_intensity": 100, "raman_active": true, "kinetic_energy": "O 83%"}, {"frequency_cm-1": 271, "symmetry": "A", "relative_intensity": 8, "raman_active": true, "kinetic_energy": "O 76%, Ca 18%"}, {"frequency_cm-1": 277, "symmetry": "A", "relative_intensity": 2, "raman_active": true, "kinetic_energy": "O 84%"}, {"frequency_cm-1": 280, "symmetry": "A", "relative_intensity": 10, "raman_active": true, "kinetic_energy": "O 57%, Ca 33%"}, {"frequency_cm-1": 290, "symmetry": "A", "relative_intensity": 23, "raman_active": true, "kinetic_energy": "O 66%, Ca 28%"}, {"frequency_cm-1": 296, "symmetry": "A", "relative_intensity": 18, "raman_active": true, "kinetic_energy": "O 75%, Ca 18%"}, {"frequency_cm-1": 309, "symmetry": "A", "relative_intensity": 12, "raman_active": true, "kinetic_energy": "O 89%"}, {"frequency_cm-1": 320, "symmetry": "A", "relative_intensity": 14, "raman_active": true, "kinetic_energy": "O 96%", "motion": "stretches Bi–O"}, {"frequency_cm-1": 330, "symmetry": "A", "relative_intensity": 7, "raman_active": true, "kinetic_energy": "O 85%"}, {"frequency_cm-1": 341, "symmetry": "A", "relative_intensity": 13, "raman_active": true, "kinetic_energy": "O 92%"}, {"frequency_cm-1": 343, "symmetry": "A", "relative_intensity": 28, "raman_active": true, "kinetic_energy": "O 94%", "motion": "stretches Bi–O"}, {"frequency_cm-1": 351, "symmetry": "A", "relative_intensity": 21, "raman_active": true, "kinetic_energy": "O 96%", "motion": "stretches Bi–O"}, {"frequency_cm-1": 364, "symmetry": "A", "relative_intensity": 6, "raman_active": true, "kinetic_energy": "O 96%", "motion": "stretches Bi–O"}, {"frequency_cm-1": 369, "symmetry": "A", "relative_intensity": 6, "raman_active": true, "kinetic_energy": "O 95%", "motion": "stretches Bi–O"}, {"frequency_cm-1": 382, "symmetry": "A", "relative_intensity": 7, "raman_active": true, "kinetic_energy": "O 90%", "motion": "stretches Bi–O"}, {"frequency_cm-1": 387, "symmetry": "A", "relative_intensity": 12, "raman_active": true, "kinetic_energy": "O 93%"}, {"frequency_cm-1": 398, "symmetry": "A", "relative_intensity": 5, "raman_active": true, "kinetic_energy": "O 97%", "motion": "stretches Bi–O"}, {"frequency_cm-1": 414, "symmetry": "A", "relative_intensity": 1, "raman_active": true, "kinetic_energy": "O 96%", "motion": "stretches Bi–O"}, {"frequency_cm-1": 426, "symmetry": "A", "relative_intensity": 2, "raman_active": true, "kinetic_energy": "O 98%", "motion": "stretches Bi–O"}, {"frequency_cm-1": 439, "symmetry": "A", "relative_intensity": 17, "raman_active": true, "kinetic_energy": "O 96%", "motion": "stretches Bi–O"}, {"frequency_cm-1": 443, "symmetry": "A", "relative_intensity": 7, "raman_active": true, "kinetic_energy": "O 97%", "motion": "stretches Bi–O"}, {"frequency_cm-1": 457, "symmetry": "A", "relative_intensity": 32, "raman_active": true, "kinetic_energy": "O 95%", "motion": "stretches Bi–O"}, {"frequency_cm-1": 463, "symmetry": "A", "relative_intensity": 2, "raman_active": true, "kinetic_energy": "O 97%", "motion": "stretches Bi–O"}, {"frequency_cm-1": 488, "symmetry": "A", "relative_intensity": 29, "raman_active": true, "kinetic_energy": "O 96%", "motion": "stretches Bi–O"}, {"frequency_cm-1": 494, "symmetry": "A", "relative_intensity": 14, "raman_active": true, "kinetic_energy": "O 96%", "motion": "stretches Bi–O"}, {"frequency_cm-1": 500, "symmetry": "A", "relative_intensity": 7, "raman_active": true, "kinetic_energy": "O 97%", "motion": "stretches Bi–O"}, {"frequency_cm-1": 511, "symmetry": "A", "relative_intensity": 40, "raman_active": true, "kinetic_energy": "O 96%", "motion": "stretches Bi–O"}, {"frequency_cm-1": 519, "symmetry": "A", "relative_intensity": 23, "raman_active": true, "kinetic_energy": "O 96%", "motion": "stretches Bi–O"}, {"frequency_cm-1": 537, "symmetry": "A", "relative_intensity": 41, "raman_active": true, "kinetic_energy": "O 96%", "motion": "stretches Bi–O"}, {"frequency_cm-1": 553, "symmetry": "A", "relative_intensity": 11, "raman_active": true, "kinetic_energy": "O 96%", "motion": "stretches Bi–O"}, {"frequency_cm-1": 562, "symmetry": "A", "relative_intensity": 47, "raman_active": true, "kinetic_energy": "O 97%", "motion": "stretches Bi–O"}, {"frequency_cm-1": 586, "symmetry": "A", "relative_intensity": 14, "raman_active": true, "kinetic_energy": "O 96%", "motion": "stretches Bi–O"}, {"frequency_cm-1": 600, "symmetry": "A", "relative_intensity": 21, "raman_active": true, "kinetic_energy": "O 97%", "motion": "stretches Bi–O"}, {"frequency_cm-1": 608, "symmetry": "A", "relative_intensity": 20, "raman_active": true, "kinetic_energy": "O 95%", "motion": "stretches Bi–O"}, {"frequency_cm-1": 611, "symmetry": "A", "relative_intensity": 16, "raman_active": true, "kinetic_energy": "O 96%", "motion": "stretches Bi–O"}, {"frequency_cm-1": 627, "symmetry": "A", "relative_intensity": 18, "raman_active": true, "kinetic_energy": "O 96%", "motion": "stretches Bi–O"}, {"frequency_cm-1": 640, "symmetry": "A", "relative_intensity": 18, "raman_active": true, "kinetic_energy": "O 97%", "motion": "stretches Bi–O"}, {"frequency_cm-1": 673, "symmetry": "A", "relative_intensity": 5, "raman_active": true, "kinetic_energy": "O 95%", "motion": "stretches Bi–O"}]}, "ground_state": {"method": "r²SCAN+rVV10", "program": "dft", "energy_above_hull_meV_per_atom": 38, "magnetic_order": "none"}, "notes_on_the_results": {"notes": ["The Born charges, as means over directions and each element's atoms, are 2.55 for Ca, 3.88 for Bi and −2.58 for O. A line's dipole needn't follow from the mean Born charges, since their principal values run from 2.25 to 5.94 for Bi and from −4.71 to −1.14 for O.", "The remaining notes are on the crystal's structure and ground state.", "The crystal's relaxation moved far from the starting structure.", "The ground state's band edges weren't searched for again with spin–orbit coupling, so its gap with that may be too wide."]}, "run_times": {"this_property": ["r²SCAN+rVV10 finite-difference Γ-point phonons with their ground state (29 atoms, 36 k-points): 22 min on 16 vCPUs (AMD EPYC).", "r²SCAN DFPT permittivity and Born charges with their ground state (29 atoms, 36 k-points, further k-points of its own for the field's response): 63 s on 16 vCPUs (AMD EPYC).", "Together these used 6.1 vCPU-hours."]}}